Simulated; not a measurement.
{"formula": "C8H6Br4", "space_group": "P-1", "property": "effective masses", "method": {"name": "r²SCAN+rVV10 without spin–orbit coupling or phonons, as the bare bands' conductivity masses, averaged over each edge's carriers at 300 K", "program": "The DFT code and BoltzTraP2 26.3.1", "known_error": "We have no test on crystals of molecules or on bands as narrow as its electrons', whose masses depend strongly on the functional, and whose real carriers often hop as small polarons."}, "notes": ["A carrier's mass is the harmonic mean over directions.", "The distance to the next band is the least at one k-point, among the states within 0.1 eV of the edge.", "Values are capped at 50 mₑ. A heavier mass is only rough, and the interpolation's noise can make it far too light.", "Coordinates of k are in the reciprocal axes of the conventional cell.", "The remaining notes are on the crystal's structure and ground state.", "In a crystal of molecules, the gap in r²SCAN+rVV10 was typically 35 to 45% narrower than by G₀W₀ in our tests."], "caution": "Some of these results are doubtful; see the notes after them.", "values": {"electron_mass_mₑ": 3.3, "electron_masses_by_direction_mₑ": {"at 5° from b": 1.4, "at 7° from the normal to the bc plane": 5.9, "at 2° from the normal to the ab plane": "over 50"}, "electron_density_of_states_mass_mₑ": 5.7, "effective_density_of_conduction_states_at_300_K_per_cm3": 3.4e+20, "conduction_bottom_at": "zone-boundary point k = (0, 0, 0.5)", "distance_to_the_next_conduction_band_eV": 0.73, "hole_mass_mₑ": 2.9, "hole_masses_by_direction_mₑ": {"at 16° from [011]": 1.7, "at 5° from [11−1]": 3.0, "at 19° from a": 11}, "hole_density_of_states_mass_mₑ": 4.0, "effective_density_of_valence_states_at_300_K_per_cm3": 2e+20, "valence_top_at": "zone-boundary point k = (0, 0.5, 0.5)", "distance_to_the_next_valence_band_eV": 0.44}, "structure": {"cell": {"a": 4.272, "b": 7.339, "c": 8.697, "alpha": 72.47, "beta": 83.65, "gamma": 85.02}, "sites": [["C", "2i", 0.0084, 0.2078, 0.1458], ["C", "2i", 0.2606, 0.0995, 0.074], ["C", "2i", 0.3708, 0.1747, 0.9114], ["C", "2i", 0.3951, 0.9229, 0.1609], ["H", "2i", 0.1393, 0.882, 0.7557], ["H", "2i", 0.1325, 0.6951, 0.9444], ["H", "2i", 0.2688, 0.3109, 0.8416], ["Br", "2i", 0.1925, 0.3783, 0.2484], ["Br", "2i", 0.2559, 0.8096, 0.3812]], "relaxed_in": "r²SCAN+rVV10", "starting_structure": "a measured one from the Crystallography Open Database"}, "ground_state": {"method": "r²SCAN+rVV10", "program": "dft", "energy_above_hull_meV_per_atom": 141, "magnetic_order": "none"}, "notes_on_the_results": {"notes": ["Electrons, whose edge lies at the zone-boundary point k = (0, 0, 0.5): 1.38 mₑ at 5° from b, 5.89 at 7° from the normal to the bc plane and 67 at 2° from the normal to the ab plane, with a harmonic mean of 3.31. Their density-of-states mass, with all bands and valleys, is 5.69 mₑ. At the edge's own wavevector, the next band lies 0.89 eV higher. Among the states within 0.1 eV of the edge, that vertical distance falls to about 0.73 eV.", "HSE06 puts the valence top at zone-boundary point k = (0.5, 0.5, 0), so the holes' masses may differ from these."]}, "run_times": {"this_property": ["r²SCAN+rVV10 single point with band energies, 5 runs (18 atoms, 36 k-points): from 7 s (bands at 102 k-points) to 12 s (bands at 320 k-points) on 16 vCPUs (AMD EPYC), summing to 50 s.", "BoltzTraP2, band interpolation and Boltzmann transport (18 atoms, 2 bands, 626 irreducible k-points): 8 s on 4 vCPUs (AMD EPYC).", "Together these used 14 vCPU-minutes."]}}